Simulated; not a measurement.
{"formula": "YbReO3", "space_group": "Pnma", "property": "magnetic ground state among collinear orders", "method": {"name": "r²SCAN", "program": "dft", "known_error": "On insulators without a U in our tests, it told rightly whether a magnet has a net moment or is an antiferromagnet in 124 of 135, missed measured ordered moments by 0.4 μB on average, and gave an order to 9 of 22 that really have none. Its competing phases and elements may have used any of our builds. Put on one zero, their energies agreed within 0.13 meV per atom in nine of ten, but about one magnetic run in fifty ended in another state."}, "notes": ["The moments are spins alone, and a site's is that within a sphere whose radius is about 0.4 of its atom's shortest bond. That holds only a third to three quarters of a 4d or 5d ion's spin.", "The values with spin–orbit coupling rest on a further run, with no atom moved and the spins started along c. All the others leave it out.", "r²SCAN binds trivalent Yb too weakly, by about 0.6 eV for each Yb atom beyond its usual error, and divalent YbCl₂ by 0.4, in our tests against measurement.", "r²SCAN puts ytterbium's filled 4f states too high, so the real gap may be much wider than r²SCAN's.", "With spin–orbit coupling a gap in r²SCAN is usually too narrow, so it needn't be nearer the real one than the gap without.", "The magnetic orders were compared without spin–orbit coupling, which is strong on Re, and can change which is lowest."], "caution": "Some of these results are doubtful; see the notes after them.", "structure": {"cell": {"a": 5.741, "b": 7.708, "c": 5.278}, "sites": [["Yb", "4c", 0.0707, 0.25, 0.472], ["Re", "4a", 0, 0, 0], ["O", "4c", 0.4616, 0.25, 0.6132], ["O", "8d", 0.2, 0.5543, 0.6897]], "relaxed_in": "r²SCAN", "starting_structure": "a calculated one from the Open Quantum Materials Database"}, "values": {"magnetic_order": "antiferromagnetic", "kind_of_order_is_decided_in_this_method": true, "net_moment_μB_per_formula_unit": 0.0, "site_moments_μB": {"Re": [1.12, -1.12]}, "with_spin_orbit": {"sizes_of_spin_moments_μB": {"Re": 1.05}}, "without_it_on_the_same_k_points": {"sizes_of_spin_moments_μB": {"Re": 1.12}}, "list_of_orders": [{"order": "the ground state's order (spins opposed in all of the Re–Re pairs at 3.86 Å, all at 3.91 Å and none at 5.73 Å)", "energy_meV_per_magnetic_atom": -78}, {"order": "spins opposed in all of the Re–Re pairs at 3.86 Å, half at 3.91 Å and all at 5.73 Å (0.2 μB on Yb)", "energy_meV_per_magnetic_atom": -53}, {"order": "spins opposed in all of the Re–Re pairs at 3.86 Å, half at 3.91 Å and none at 5.73 Å", "energy_meV_per_magnetic_atom": -52}, {"order": "spins opposed in half of the Re–Re pairs at 3.86 Å, half at 3.91 Å and none at 5.73 Å (0.3 μB on Yb)", "energy_meV_per_magnetic_atom": -34}, {"order": "parallel spins (0.5 μB on Yb)", "energy_meV_per_magnetic_atom": 0}]}, "ground_state": {"method": "r²SCAN", "program": "dft", "energy_above_hull_meV_per_atom": 207}, "notes_on_the_results": {"notes": ["By their coarse meshes of k-points, the list's energies can be several meV off.", "Spins are opposed in all of the Re–Re pairs at 3.85 Å and in all at 3.90 Å. The spins form alternating (110) layers, 2.3 Å apart. The pairs that O bridges at over 140° are Re–O–Re at 3.85 Å (143°) and 3.90 Å (146°), all opposed.", "This is the lowest state found from 39 collinear starts. The list's distances and energies, per Re, are from rougher runs with fewer k-points, on the structure relaxed from parallel spins. With the two compared states relaxed and with the full k-points, this state lies 100 meV per Re below parallel spins. The list leaves out further states, from −29 up."]}}